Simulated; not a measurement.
{"formula": "Ag6TeS2", "space_group": "C2/c", "property": "effective masses", "method": {"name": "r²SCAN without spin–orbit coupling or phonons, as the bare bands' conductivity masses, averaged over each edge's carriers at 300 K", "program": "The DFT code and BoltzTraP2 26.3.1"}, "notes": ["A carrier's mass is the harmonic mean over directions.", "The distance to the next band is the least at one k-point, among the states within 0.1 eV of the edge.", "Coordinates of k are in the reciprocal axes of the conventional cell.", "The remaining notes are on the crystal's structure and ground state.", "r²SCAN puts Cu's and Ag's filled d levels too high, so such a compound's gap is typically 0.6 to 1.1 eV too narrow, and can close."], "caution": "Some of these results are doubtful; see the notes after them.", "values": {"electron_mass_mₑ": 0.18, "electron_masses_by_direction_mₑ": {"at 2° from [10−1]": 0.15, "along b": 0.2, "at 22° from the normal to the ab plane": 0.22}, "electron_density_of_states_mass_mₑ": 0.17, "effective_density_of_conduction_states_at_300_K_per_cm3": 1.8e+18, "conduction_bottom_at": "Γ", "distance_to_the_next_conduction_band_eV": 0.88, "hole_mass_mₑ": 0.36, "hole_masses_by_direction_mₑ": {"at 9° from c": 0.14, "along b": 1.3, "at 9° from the normal to the bc plane": 5.0}, "hole_density_of_states_mass_mₑ": 1.1, "effective_density_of_valence_states_at_300_K_per_cm3": 2.7e+19, "valence_top_at": "zone-boundary point k = (1, 0, 0)", "distance_to_the_next_valence_band_eV": 0.42}, "structure": {"cell": {"a": 14.929, "b": 7.002, "c": 9.158, "beta": 124.72}, "sites": [["Ag", "8f", 0.0924, 0.233, 0.1995], ["Ag", "8f", 0.1076, 0.461, 0.928], ["Ag", "8f", 0.1347, 0.1323, 0.5743], ["Te", "4e", 0, 0.929, 0.25], ["S", "8f", 0.1808, 0.4579, 0.7389]], "relaxed_in": "r²SCAN", "starting_structure": "a calculated one from the Alexandria database"}, "ground_state": {"method": "r²SCAN", "program": "dft", "energy_above_hull_meV_per_atom": 29, "magnetic_order": "none"}, "notes_on_the_results": {"notes": ["The gap of these bands, 0.52 eV, is well under HSE06's with spin–orbit coupling, 0.90, so a light band's mass is probably too light."], "on_the_method": {"known_error": "These bands' gap is far from HSE06's, which our tests don't cover, and a light band's mass can then be off by a factor of two or more."}}, "run_times": {"this_property": ["r²SCAN single point with band energies, 6 runs (18 atoms, 72 k-points): from 16 s (bands at 44 k-points) to 66 s (bands at 320 k-points) on 16 vCPUs (AMD EPYC), summing to 4.2 min.", "BoltzTraP2, band interpolation and Boltzmann transport (18 atoms, 4 bands, 738 irreducible k-points): 20 s on 4 vCPUs (AMD EPYC).", "Together these used 68 vCPU-minutes."]}}